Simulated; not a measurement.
{"series": "The ions of MoCpₙF2, in the gas", "what_changes": "the number of Cp ligands, n", "about": "These values are gathered from the members' own records, and the series may have further members that aren't given here. A pair of members is compared in the methods that have both. The methods disagree on it if two put it in opposite orders, each by more than any stated margin, and it's otherwise too close to tell if one is within that margin. Signs are counted likewise. A percentage is null where the mean size is within the margin. Agreement between methods doesn't show that they're right.", "quantities": [{"quantity": "the vertical ionisation energy, in eV", "methods_and_checks": ["Single points in PySCF, in a triple-zeta basis with diffuse functions (quadruple zeta for CCSD(T)), on ωB97X-D3(BJ) structures, with a shared spin–orbit shift and, unless the value is vertical, zero-point energy. A member may never have been made. The check that follows covers only the members that are marked as within it. On 24 measured vertical ionisation energies of transition metals' compounds (d⁰ and d¹⁰ halides and oxides, metallocenes and two carbonyls), ωB97M-V is off by a mean of 0.22 eV (2.3%), which passes the limit of 5% that was set beforehand, as do its trends."], "members": [{"member": "MoF2", "ωB97M-V": 8.83, "PBE0-D3(BJ)": 8.97, "r²SCAN-D4": 9.04, "B2GP-PLYP-D3(BJ)": 8.9, "CCSD(T)": 8.99}, {"member": "MoCpF2", "note": "The methods disagree on the spin of MoCpF2: the doublet is lower in ωB97M-V, by up to 0.04 eV. The relaxed MoCpF2 is taken as the quartet in every method. ", "ωB97M-V": 7.75, "PBE0-D3(BJ)": 7.72, "r²SCAN-D4": 7.54, "B2GP-PLYP-D3(BJ)": 7.63, "CCSD(T)": 7.73}, {"member": "MoCp2F2", "ωB97M-V": 6.71, "PBE0-D3(BJ)": 6.58, "r²SCAN-D4": 6.5, "B2GP-PLYP-D3(BJ)": 6.6}], "agreement": {"margin": 0.05, "all methods": {"on_each_member's_sign": {"agree": 3, "disagree": 0}, "on_each_pair's_order": {"agree": 3, "disagree": 0}}, "PBE0-D3(BJ) against ωB97M-V": {"on_each_member's_sign": {"agree": 3, "disagree": 0}, "on_each_pair's_order": {"agree": 3, "disagree": 0}, "mean_difference": -0.00667, "mean_absolute_difference_as_percent_of_the_mean_size": 1.3, "mean_absolute_difference_in_changes_between_members_as_percent_of_their_mean_size": 12.7}, "r²SCAN-D4 against ωB97M-V": {"on_each_member's_sign": {"agree": 3, "disagree": 0}, "on_each_pair's_order": {"agree": 3, "disagree": 0}, "mean_difference": -0.07, "mean_absolute_difference_as_percent_of_the_mean_size": 2.7, "mean_absolute_difference_in_changes_between_members_as_percent_of_their_mean_size": 19.8}, "B2GP-PLYP-D3(BJ) against ωB97M-V": {"on_each_member's_sign": {"agree": 3, "disagree": 0}, "on_each_pair's_order": {"agree": 3, "disagree": 0}, "mean_difference": -0.0533, "mean_absolute_difference_as_percent_of_the_mean_size": 1.3, "mean_absolute_difference_in_changes_between_members_as_percent_of_their_mean_size": 9.0}, "CCSD(T) against ωB97M-V": {"on_each_member's_sign": {"agree": 2, "disagree": 0}, "on_each_pair's_order": {"agree": 1, "disagree": 0}, "mean_difference": 0.07, "mean_absolute_difference_as_percent_of_the_mean_size": 1.1, "mean_absolute_difference_in_changes_between_members_as_percent_of_their_mean_size": 16.7}}}, {"quantity": "the adiabatic ionisation energy, in eV", "methods_and_checks": ["Single points in PySCF, in a triple-zeta basis with diffuse functions (quadruple zeta for CCSD(T)), on ωB97X-D3(BJ) structures, with a shared spin–orbit shift and, unless the value is vertical, zero-point energy. A member may never have been made. Each ion has the lowest form that any start reached. Other isomers weren't searched for, and may lie lower. The check that follows covers only the members that are marked as within it. On 23 measured adiabatic ionisation energies of transition metals' compounds (small oxides, carbonyls, Cp compounds and three monofluorides), ωB97M-V is off by a mean of 0.22 eV (2.9%), which passes the limit of 5% that was set beforehand, as do its trends."], "members": [{"member": "MoF2", "ωB97M-V": 8.67, "PBE0-D3(BJ)": 8.78, "r²SCAN-D4": 8.89, "B2GP-PLYP-D3(BJ)": 8.75, "CCSD(T)": 8.84}, {"member": "MoCpF2", "note": "The methods disagree on the spin of MoCpF2: the doublet is lower in ωB97M-V, by up to 0.04 eV. The relaxed MoCpF2 is taken as the quartet in every method. Its own record has more doubts.", "ωB97M-V": 7.09, "PBE0-D3(BJ)": 7.05, "r²SCAN-D4": 6.93, "B2GP-PLYP-D3(BJ)": 7.02, "CCSD(T)": 7.09}, {"member": "MoCp2F2", "ωB97M-V": 6.38, "PBE0-D3(BJ)": 6.25, "r²SCAN-D4": 6.17, "B2GP-PLYP-D3(BJ)": 6.29}], "agreement": {"margin": 0.05, "all methods": {"on_each_member's_sign": {"agree": 3, "disagree": 0}, "on_each_pair's_order": {"agree": 3, "disagree": 0}}, "PBE0-D3(BJ) against ωB97M-V": {"on_each_member's_sign": {"agree": 3, "disagree": 0}, "on_each_pair's_order": {"agree": 3, "disagree": 0}, "mean_difference": -0.02, "mean_absolute_difference_as_percent_of_the_mean_size": 1.3, "mean_absolute_difference_in_changes_between_members_as_percent_of_their_mean_size": 10.5}, "r²SCAN-D4 against ωB97M-V": {"on_each_member's_sign": {"agree": 3, "disagree": 0}, "on_each_pair's_order": {"agree": 3, "disagree": 0}, "mean_difference": -0.05, "mean_absolute_difference_as_percent_of_the_mean_size": 2.7, "mean_absolute_difference_in_changes_between_members_as_percent_of_their_mean_size": 18.8}, "B2GP-PLYP-D3(BJ) against ωB97M-V": {"on_each_member's_sign": {"agree": 3, "disagree": 0}, "on_each_pair's_order": {"agree": 3, "disagree": 0}, "mean_difference": -0.0267, "mean_absolute_difference_as_percent_of_the_mean_size": 1.1, "mean_absolute_difference_in_changes_between_members_as_percent_of_their_mean_size": 7.4}, "CCSD(T) against ωB97M-V": {"on_each_member's_sign": {"agree": 2, "disagree": 0}, "on_each_pair's_order": {"agree": 1, "disagree": 0}, "mean_difference": 0.085, "mean_absolute_difference_as_percent_of_the_mean_size": 1.1, "mean_absolute_difference_in_changes_between_members_as_percent_of_their_mean_size": 10.8}}}, {"quantity": "the adiabatic electron affinity, in eV", "methods_and_checks": ["Single points in PySCF, in a triple-zeta basis with diffuse functions (quadruple zeta for CCSD(T)), on ωB97X-D3(BJ) structures, with a shared spin–orbit shift and, unless the value is vertical, zero-point energy. A member may never have been made. Each ion has the lowest form that any start reached. Other isomers weren't searched for, and may lie lower. The check that follows covers only the members that are marked as within it. On 36 measured adiabatic electron affinities of transition metals' compounds (mostly oxides and carbonyls, with only two halides), ωB97M-V is off by a mean of 0.20 eV (9.8%), which passes the limit of 12% that was set beforehand, as do its trends."], "members": [{"member": "MoF2", "note": "The quartet of MoF2⁻ lies too close to its sextet to be sure of its spin.", "ωB97M-V": 1.29, "PBE0-D3(BJ)": 1.39, "r²SCAN-D4": 1.34, "B2GP-PLYP-D3(BJ)": 1.36, "CCSD(T)": 1.43}, {"member": "MoCpF2", "note": "The methods disagree on the spin of MoCpF2: the doublet is lower in ωB97M-V, by up to 0.04 eV. The relaxed MoCpF2 is taken as the quartet in every method. ", "ωB97M-V": 1.33, "PBE0-D3(BJ)": 1.2, "r²SCAN-D4": 1.22, "B2GP-PLYP-D3(BJ)": 1.34, "CCSD(T)": 1.42}, {"member": "MoCp2F2", "note": "MoCp2F2⁻ has 2 stretched or broken Mo–C bonds (3.79, 3.80 Å). So this value isn't comparable with an intact ion's.", "ωB97M-V": 1.14, "PBE0-D3(BJ)": 1.14, "r²SCAN-D4": 1.1, "B2GP-PLYP-D3(BJ)": 0.79}], "agreement": {"margin": 0.05, "all methods": {"on_each_member's_sign": {"agree": 3, "disagree": 0}, "on_each_pair's_order": {"agree": 2, "disagree": 0, "too_close_to_tell": 1}}, "PBE0-D3(BJ) against ωB97M-V": {"on_each_member's_sign": {"agree": 3, "disagree": 0}, "on_each_pair's_order": {"agree": 2, "disagree": 0, "too_close_to_tell": 1}, "mean_difference": -0.01, "mean_absolute_difference_as_percent_of_the_mean_size": 6.1, "mean_absolute_difference_in_changes_between_members_as_percent_of_their_mean_size": 121.1}, "r²SCAN-D4 against ωB97M-V": {"on_each_member's_sign": {"agree": 3, "disagree": 0}, "on_each_pair's_order": {"agree": 2, "disagree": 0, "too_close_to_tell": 1}, "mean_difference": -0.0333, "mean_absolute_difference_as_percent_of_the_mean_size": 5.3, "mean_absolute_difference_in_changes_between_members_as_percent_of_their_mean_size": 84.2}, "B2GP-PLYP-D3(BJ) against ωB97M-V": {"on_each_member's_sign": {"agree": 3, "disagree": 0}, "on_each_pair's_order": {"agree": 2, "disagree": 0, "too_close_to_tell": 1}, "mean_difference": -0.09, "mean_absolute_difference_as_percent_of_the_mean_size": 11.4, "mean_absolute_difference_in_changes_between_members_as_percent_of_their_mean_size": 221.1}, "CCSD(T) against ωB97M-V": {"on_each_member's_sign": {"agree": 2, "disagree": 0}, "on_each_pair's_order": {"agree": 0, "disagree": 0, "too_close_to_tell": 1}, "mean_difference": 0.115, "mean_absolute_difference_as_percent_of_the_mean_size": 8.8, "mean_absolute_difference_in_changes_between_members_as_percent_of_their_mean_size": null}}}, {"quantity": "the peak of the total cross section for ionisation by electrons, in Å²", "methods_and_checks": ["The binary-encounter-Bethe (BEB) model, on PySCF's Hartree–Fock orbitals with its threshold moved to DFT's ionisation energy, or on G₀W₀'s levels from ωB97X-D3(BJ). Both have core potentials beyond Ne. On 1 measured peak cross section of a transition metal's compound, BEB on Hartree–Fock's levels is off by 0.30 Å² (2.0%), but that is too few to judge."], "members": [{"member": "MoF2", "BEB on Hartree–Fock's levels": 6.38, "BEB on G₀W₀'s levels": 7.78}, {"member": "MoCpF2", "note": "The methods disagree on the spin of MoCpF2: the doublet is lower in ωB97M-V, by up to 0.04 eV. The relaxed MoCpF2 is taken as the quartet in every method. ", "BEB on Hartree–Fock's levels": 15.7, "BEB on G₀W₀'s levels": 18.8}, {"member": "MoCp2F2", "BEB on Hartree–Fock's levels": 27.2, "BEB on G₀W₀'s levels": 31.9}], "agreement": {"BEB on G₀W₀'s levels against BEB on Hartree–Fock's levels": {"on_each_member's_sign": {"agree": 3, "disagree": 0}, "on_each_pair's_order": {"agree": 3, "disagree": 0}, "mean_difference": 3.07, "mean_absolute_difference_as_percent_of_the_mean_size": 18.7, "mean_absolute_difference_in_changes_between_members_as_percent_of_their_mean_size": 15.9}}}, {"quantity": "the mean static electronic polarisability, in Å³", "methods_and_checks": ["ωB97M-V without its VV10 term, in PySCF, with all electrons in x2c-TZVPPall and diffuse functions. The polarisability is the electronic part alone, from the dipole in small static fields. The check that follows covers only the members that are marked as within it. On 16 measured polarisabilities (of hydrides, halides, three metallocenes and OsO4), ωB97M-V is off by a mean of 0.31 Å³ (3.6%), which passes the limit of 6% that was set beforehand, as do its trends."], "members": [{"member": "MoF2", "ωB97M-V": 6.54}, {"member": "MoCpF2", "note": "The methods disagree on the spin of MoCpF2: the doublet is lower in ωB97M-V, by up to 0.04 eV. The relaxed MoCpF2 is taken as the quartet in every method. ", "ωB97M-V": 12.8}, {"member": "MoCp2F2", "ωB97M-V": 20.5}]}]}